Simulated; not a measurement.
{"material": "C2/m CoGe(100) on P4₂/mnm TaO₂(100)", "family": "joints between two conductors", "design": {"substrate": "TaO2", "film": "CoGe", "fit": 1}, "method": "One abrupt interface between two stoichiometric slabs in vacuum, at 0 K, with the film strained to the substrate. Indices are on the axes of each space group's standard setting. Each crystal was relaxed beforehand in r²SCAN+rVV10 in VASP. The learned potential PET-MAD ranked its faces and endings, and with D3 chose the arrangement, and but for magnetic metals and some other magnets set the film's thinning and inner displacements and each slab's far face, which DFT holds as they are. r²SCAN+rVV10 in our DFT code (PAW, 480 eV, dipole correction) relaxed up to 6 Å on each side of the interface, and the same atoms of each slab alone, for up to three pairs of endings. The values are those of the pair with the highest work of separation less the cost of its two cuts, which is the potential's less what the bare slabs gain in DFT.", "check_against_measurements": {"summary": "The works were compared with published values for 30 pairs. The 6 pairs of solid elements, whose values rest on estimated surface energies, were 0.27 J/m² off (root mean square), but the 24 of a metal on a carbide, nitride or boride, mostly measured as liquid drops and then raised by 28% (the median by which the solid metals' calculated surface energies exceed their liquids' measured surface tensions), were 1.3 J/m² too high on average, and their differences hardly beat predicting none (1.15 against 1.26 J/m²). The work functions of 41 faces, nearly all of elements, were 0.31 eV off, and 0.11 eV too low on average. Works between other compounds, and the distance, are unchecked. About a fifth of the library was added after this comparison: most of its magnets, ordered alloys and semimetals, every crystal of over 24 atoms, and those with Pr, Nd or a noble gas.", "properties": {"work of separation": {"bar": "missed, with an error in a change of 1.18 J/m², against a bar of 0.45 and 1.44 for predicting no change", "least_change_taken_as_resolved": "1.45 J/m²"}, "contact potential": {"bar": "missed, with an error in a change of 0.41 eV, against a bar of 0.30 and 0.82 for predicting no change", "least_change_taken_as_resolved": "0.45 eV"}}}, "warnings": ["Nothing tests how far the two crystals would react in time, or whether this interface could be grown. Other faces, endings or oxygen contents can give very different values."], "substrate": {"formula": "TaO2", "space_group": "P4_2/mnm", "lattice_lengths_A": [4.948, 4.948, 2.853], "face": "(100)", "cells_in_the_ending": 1, "outer_planes_before_relaxing": "O, Ta at 1.1 Å, O at 2.1 Å, O at 2.5 Å", "on_the_relaxed_bare_face": "each element's outermost atom lies at a depth of 0.0 Å for O and 1.3 Å for Ta", "bare_work_function_eV": 4.71}, "film": {"formula": "CoGe", "space_group": "C2/m", "lattice_lengths_A": [11.555, 3.704, 4.861], "face": "(100)", "cells_in_the_ending": 1, "outer_planes_before_relaxing": "CoGe, CoGe at 1.4 Å, Ge at 2.8 Å", "on_the_relaxed_bare_face": "each element's outermost atom lies at a depth of 0.0 Å for Ge and 0.4 Å for Co", "note": "The lattice lengths are the unstrained crystal's, and the bare levels the strained film's.", "bare_work_function_eV": 4.75}, "fit": "3 cells of CoGe(100) on 4 of TaO₂(100), with [001] along [010], in 56.5 Å² and 132 atoms; the film is strained by +2.7% and +1.8% in the plane and −2.3% along its normal", "values": {"work_of_separation_J_per_m2": 1.7, "shortest_distance_across_A": 1.94, "contact_potential_eV": 0.05}, "standard_errors": {}, "definitions": {"work_of_separation_J_per_m2": "The energy to part the interface into two relaxed slabs, with the film still strained.", "shortest_distance_across_A": "The shortest distance between an atom of the substrate and one of the film.", "contact_potential_eV": "The film's work function less the substrate's, on the bare faces that join."}, "search": ["the learned potential PET-MAD, with D3's dispersion, relaxed 32 placings of 2 pairs of endings, and has a work of separation of 1.64 J/m² for this one", "TaO₂ ends, before relaxing and in one cell of its face, in O, Ta at 1.1 Å, O at 2.1 Å, O at 2.5 Å", "CoGe ends, before relaxing and in one cell of its face, in CoGe, CoGe at 1.4 Å, Ge at 2.8 Å"], "other_endings": ["in the same DFT with CoGe ending in Ge, Co₂ at 0.8 Å, Ge at 1.6 Å, CoGe at 3.0 Å, which ranks 0.11 J/m² behind: contact potential −0.04 eV and work of separation 1.59 J/m², with a bare work function of 4.66 eV for CoGe and Co–O nearest across (its joined cell's furthest atom, of O, moved 0.69 Å)"], "bonding": "shortest distance across 1.94 Å (Co–O, the film's atom first); contacts within 1.17 times their covalent radii and 0.7 Å of both atoms' shortest: Co–O 7.1 per nm² at 1.94–1.98 Å, Co–Ta 5.3 per nm² at 2.59–2.65 Å, Ge–Ta 8.9 per nm² at 2.69–2.80 Å", "structure": {"cell_A": [[0.0, 4.948, 0.0], [-11.414, 0.0, 0.0], [0.0, 0.0, 43.2]], "symbols": "O Ta O O Ta O O Ta O O Ta O O Ta O O Ta O O Ta O O Ta O O Ta O O Ta O O Ta O O Ta O O Ta O O Ta O O Ta O O Ta O O Ta O O Ta O O Ta O O Ta O Ge Co Co Ge Ge Co Co Ge Ge Co Co Ge Ge Co Co Ge Ge Co Co Ge Ge Co Co Ge Ge Co Co Ge Ge Co Co Ge Ge Co Co Ge Ge Co Co Ge Ge Co Co Ge Ge Co Co Ge Ge Co Co Ge Ge Co Co Ge Ge Co Co Ge Ge Co Co Ge Ge Co Co Ge Ge Co Co Ge", "substrate_atoms": 60, "positions_from_the_learned_potential_A": [[-7.13, 0.39, 7.58], [-8.56, 4.9, 8.82], [-7.13, 3.62, 9.51], [-8.56, 1.28, 10.17], [-7.13, 2.45, 11.2], [-8.56, 3.62, 12.16], [-7.14, 1.1, 12.62], [-8.56, 0.0, 13.66], [-7.11, 3.81, 14.6], [-8.57, 1.42, 15.02], [-7.26, 2.53, 16.16], [-8.57, 3.96, 16.78], [-6.84, 1.28, 17.68], [-8.57, 0.41, 18.19], [-7.3, 4.02, 19.03], [-4.28, 0.39, 7.58], [-5.7, 4.9, 8.82], [-4.28, 3.62, 9.51], [-5.71, 1.28, 10.17], [-4.28, 2.45, 11.2], [-5.71, 3.62, 12.16], [-4.28, 1.1, 12.62], [-5.71, 0.0, 13.66], [-4.29, 3.81, 14.61], [-5.75, 1.42, 15.14], [-4.36, 2.45, 16.17], [-5.67, 3.62, 17.01], [-4.2, 1.13, 17.64], [-5.65, 0.0, 18.72], [-4.07, 3.91, 19.13], [-1.42, 0.39, 7.58], [-2.85, 4.9, 8.82], [-1.42, 3.62, 9.51], [-2.86, 1.28, 10.17], [-1.43, 2.45, 11.2], [-2.86, 3.62, 12.16], [-1.43, 1.1, 12.62], [-2.85, 0.0, 13.66], [-1.42, 3.81, 14.61], [-2.86, 1.42, 15.12], [-1.36, 2.45, 16.17], [-2.86, 3.42, 16.8], [-1.51, 1.13, 17.63], [-2.86, 0.52, 19.12], [-1.64, 3.9, 19.13], [-9.98, 0.39, 7.58], [-11.41, 4.9, 8.82], [-9.98, 3.62, 9.51], [-0.0, 1.28, 10.17], [-9.99, 2.45, 11.2], [-0.0, 3.62, 12.16], [-9.99, 1.1, 12.62], [0.0, 0.0, 13.66], [-10.01, 3.81, 14.59], [-11.38, 1.42, 15.14], [-9.87, 2.52, 16.16], [-0.04, 3.61, 17.01], [-10.29, 1.28, 17.67], [-0.07, 0.0, 18.72], [-9.83, 4.02, 19.04], [-4.76, 1.04, 35.62], [-6.66, 4.8, 34.98], [-6.66, 2.27, 35.0], [-4.76, 3.51, 34.37], [-6.66, 1.11, 32.97], [-6.66, 3.59, 32.81], [-4.76, 2.11, 31.76], [-4.76, 4.59, 31.6], [-6.66, 2.2, 30.31], [-4.76, 0.93, 29.54], [-4.76, 3.41, 29.54], [-6.66, 4.61, 28.76], [-4.76, 2.18, 27.47], [-4.76, 4.65, 27.32], [-6.66, 3.14, 26.19], [-6.66, 0.66, 26.03], [-4.76, 3.21, 24.75], [-6.66, 1.94, 23.97], [-6.67, 4.42, 23.98], [-4.76, 0.67, 23.18], [-6.74, 3.23, 21.92], [-6.72, 0.7, 21.73], [-4.75, 4.16, 20.96], [-4.88, 1.75, 20.61], [-8.57, 1.04, 35.62], [-10.47, 4.8, 34.98], [-10.47, 2.27, 35.0], [-8.57, 3.51, 34.37], [-10.47, 1.11, 32.97], [-10.46, 3.59, 32.81], [-8.56, 2.11, 31.76], [-8.56, 4.59, 31.6], [-10.47, 2.2, 30.31], [-8.56, 0.93, 29.54], [-8.56, 3.41, 29.54], [-10.47, 4.61, 28.76], [-8.56, 2.18, 27.47], [-8.56, 4.65, 27.32], [-10.47, 3.14, 26.19], [-10.47, 0.66, 26.03], [-8.56, 3.21, 24.74], [-10.47, 1.94, 23.97], [-10.46, 4.41, 23.98], [-8.56, 0.71, 23.26], [-10.38, 3.23, 21.92], [-10.41, 0.7, 21.73], [-8.56, 4.11, 20.55], [-8.56, 1.68, 20.57], [-0.96, 1.04, 35.62], [-2.86, 4.8, 34.98], [-2.86, 2.27, 35.0], [-0.96, 3.51, 34.37], [-2.86, 1.11, 32.97], [-2.86, 3.59, 32.81], [-0.95, 2.11, 31.76], [-0.95, 4.59, 31.6], [-2.86, 2.2, 30.31], [-0.95, 0.93, 29.54], [-0.95, 3.41, 29.54], [-2.86, 4.61, 28.76], [-0.95, 2.18, 27.47], [-0.95, 4.65, 27.32], [-2.86, 3.14, 26.19], [-2.86, 0.66, 26.03], [-0.96, 3.21, 24.75], [-2.86, 1.93, 24.0], [-2.86, 4.42, 23.95], [-0.95, 0.66, 23.18], [-2.86, 3.18, 21.97], [-2.86, 0.84, 21.68], [-0.96, 4.16, 20.96], [-0.83, 1.75, 20.62]], "relaxed_positions_A": [[-7.13, 0.39, 7.58], [-8.56, 4.9, 8.82], [-7.13, 3.62, 9.51], [-8.56, 1.28, 10.17], [-7.13, 2.45, 11.2], [-8.56, 3.62, 12.16], [-7.14, 1.1, 12.62], [-8.56, 0.0, 13.66], [-7.12, 3.82, 14.61], [-8.56, 1.38, 15.01], [-7.28, 2.52, 16.16], [-8.56, 3.97, 16.83], [-6.81, 1.26, 17.68], [-8.56, 0.47, 18.14], [-7.32, 4.07, 19.1], [-4.28, 0.39, 7.58], [-5.7, 4.9, 8.82], [-4.28, 3.62, 9.51], [-5.71, 1.28, 10.17], [-4.28, 2.45, 11.2], [-5.71, 3.62, 12.16], [-4.28, 1.1, 12.62], [-5.71, 0.0, 13.66], [-4.29, 3.81, 14.61], [-5.74, 1.41, 15.11], [-4.36, 2.44, 16.17], [-5.66, 3.63, 17.03], [-4.18, 1.1, 17.59], [-5.65, -0.05, 18.73], [-4.06, 3.92, 19.19], [-1.42, 0.39, 7.58], [-2.85, 4.9, 8.82], [-1.42, 3.62, 9.51], [-2.86, 1.28, 10.17], [-1.43, 2.45, 11.2], [-2.86, 3.62, 12.16], [-1.43, 1.1, 12.62], [-2.85, 0.0, 13.66], [-1.42, 3.81, 14.61], [-2.86, 1.42, 15.09], [-1.35, 2.44, 16.17], [-2.86, 3.4, 16.82], [-1.53, 1.1, 17.59], [-2.86, 0.54, 19.09], [-1.65, 3.92, 19.19], [-9.98, 0.39, 7.58], [-11.41, 4.9, 8.82], [-9.98, 3.62, 9.51], [-0.0, 1.28, 10.17], [-9.99, 2.45, 11.2], [-0.0, 3.62, 12.16], [-9.99, 1.1, 12.62], [0.0, 0.0, 13.66], [-10.0, 3.82, 14.61], [-11.39, 1.41, 15.11], [-9.85, 2.52, 16.16], [-0.05, 3.63, 17.03], [-10.31, 1.26, 17.68], [-0.07, -0.05, 18.73], [-9.8, 4.07, 19.1], [-4.76, 0.99, 35.69], [-6.66, 4.74, 35.06], [-6.66, 2.22, 35.08], [-4.76, 3.45, 34.45], [-6.66, 1.05, 33.04], [-6.66, 3.54, 32.89], [-4.76, 2.05, 31.83], [-4.76, 4.54, 31.68], [-6.66, 2.15, 30.39], [-4.76, 0.88, 29.61], [-4.76, 3.35, 29.61], [-6.66, 4.56, 28.83], [-4.76, 2.13, 27.55], [-4.76, 4.6, 27.39], [-6.66, 3.09, 26.26], [-6.66, 0.61, 26.11], [-4.76, 3.13, 24.81], [-6.65, 1.86, 24.03], [-6.67, 4.34, 24.06], [-4.76, 0.59, 23.25], [-6.73, 3.14, 21.98], [-6.71, 0.6, 21.81], [-4.78, 4.09, 21.03], [-4.89, 1.66, 20.67], [-8.56, 0.99, 35.69], [-10.47, 4.74, 35.06], [-10.47, 2.22, 35.08], [-8.56, 3.45, 34.45], [-10.47, 1.05, 33.04], [-10.46, 3.54, 32.89], [-8.56, 2.05, 31.83], [-8.56, 4.54, 31.68], [-10.46, 2.15, 30.39], [-8.56, 0.88, 29.61], [-8.56, 3.35, 29.61], [-10.46, 4.56, 28.83], [-8.56, 2.13, 27.55], [-8.56, 4.6, 27.39], [-10.46, 3.09, 26.26], [-10.47, 0.61, 26.11], [-8.56, 3.11, 24.82], [-10.48, 1.86, 24.03], [-10.45, 4.34, 24.06], [-8.56, 0.62, 23.34], [-10.39, 3.14, 21.98], [-10.42, 0.6, 21.82], [-8.56, 4.01, 20.58], [-8.56, 1.58, 20.69], [-0.96, 0.99, 35.69], [-2.86, 4.74, 35.06], [-2.86, 2.22, 35.08], [-0.96, 3.45, 34.45], [-2.86, 1.05, 33.04], [-2.85, 3.54, 32.89], [-0.95, 2.05, 31.83], [-0.95, 4.54, 31.68], [-2.86, 2.15, 30.39], [-0.95, 0.88, 29.61], [-0.95, 3.35, 29.61], [-2.86, 4.56, 28.83], [-0.95, 2.13, 27.55], [-0.95, 4.6, 27.39], [-2.86, 3.09, 26.26], [-2.86, 0.61, 26.11], [-0.96, 3.13, 24.81], [-2.86, 1.85, 24.07], [-2.86, 4.34, 24.0], [-0.96, 0.59, 23.25], [-2.86, 3.14, 22.01], [-2.86, 0.8, 21.73], [-0.94, 4.09, 21.03], [-0.82, 1.66, 20.67]], "largest_force_eV_per_A": 0.041}, "run_times": ["structure search with the learned potential PET-MAD and D3 (132 atoms): 338 s on 16 vCPUs (AMD EPYC).", "r²SCAN+rVV10 relaxation of a slab in our DFT code, 5 runs (60 to 132 atoms): 106 to 1,088 s each on 16 vCPUs (AMD EPYC, Intel Xeon).", "r²SCAN+rVV10 single point of a slab in our DFT code, 2 runs (132 atoms): 251 to 274 s each on 60 vCPUs (AMD EPYC, Intel Xeon).", "r²SCAN+rVV10 single point of a slab in our DFT code, 3 runs (60 to 72 atoms): 67 to 453 s each on 16 vCPUs (AMD EPYC, Intel Xeon)."]}